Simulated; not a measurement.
{"formula": "Ba2Cu2FeF12", "space_group": "P-1", "property": "magnetic ordering temperature, exchange couplings and magnons", "method": {"name": "r²SCAN+U (U = 3 eV on Cu and 2.5 eV on Fe) fit to collinear orders' energies, with a classical Monte Carlo", "program": "The DFT code and UppASD 6.0.2", "known_error": "On oxides and fluorides with a U it was mostly too low, and came within a quarter of the measured ordering temperature for 7 of 9 in our first test but only 1 of 11 in a second, where it gave 0.1 to 2 times the measured one, and it was far too high for a ferromagnetic iodide."}, "notes": ["These values belong to the calculated collinear order, which may well not be the real one, and another order would have others.", "The couplings are from the energies of collinear orders, with the relaxed crystal held. 28 runs were made, in cells of up to 34 atoms. The k-meshes have 48 to 96 points.", "The Curie–Weiss temperature is much rougher than an ordering temperature, and can have the wrong sign where couplings compete.", "With a U the couplings and magnons may still be too strong. Classical spins order too low, which can hide that in the temperature.", "The remaining notes are on the crystal's structure and ground state.", "In our tests on five chlorides and bromides, the gap in r²SCAN with a U was up to 1.5 eV too narrow. We have tested no fluoride, whose gap may be several eV too narrow.", "r²SCAN+U can choose the wrong magnetic order, or give one to a crystal that really has none.", "Where Cu is beyond divalent, the gap and the moments can be false: r²SCAN with a U gave both to LaCuO₃, whose films are paramagnetic metals (Wang et al., arXiv:2504.07369, 2025)."], "caution": "Some of these results are doubtful; see the notes after them.", "structure": {"cell": {"a": 5.314, "b": 6.878, "c": 7.366, "alpha": 64.56, "beta": 70.17, "gamma": 73.89}, "sites": [["Ba", "2i", 0.2093, 0.2943, 0.2664], ["Cu", "2i", 0.4402, 0.7245, 0.3353], ["Fe", "1a", 0, 0, 0], ["F", "2i", 0.0407, 0.7157, 0.0031], ["F", "2i", 0.0941, 0.8868, 0.266], ["F", "2i", 0.2554, 0.4666, 0.543], ["F", "2i", 0.3266, 0.8449, 0.5392], ["F", "2i", 0.3777, 0.0201, 0.8485], ["F", "2i", 0.4774, 0.3997, 0.8616]], "relaxed_in": "r²SCAN+U (U = 3 eV on Cu and 2.5 eV on Fe)", "starting_structure": "a guess, made by putting other elements into another crystal's structure, and relaxing or resizing it with learned potentials"}, "values": {"neel_temperature_K": null}, "ground_state": {"method": "r²SCAN+U", "program": "dft", "energy_above_hull_meV_per_atom": 0, "magnetic_order": "antiferromagnetic", "kind_of_order_is_decided_in_this_method": false}, "notes_on_the_results": {"notes": ["Without a U, this fit gave KCuF₃ five times its measured temperature, so with spins on Cu none of the figures below is given as a value.", "They are fitted to E = −Σ J e·e over pairs of unit vectors, so a positive J favours parallel spins. There are 16 couplings, out to 6.9 Å, which take in those of longer bonds. Of the couplings, 12 are too small to tell from none, and taken as none. The fit has no separate term for one bond within that reach. The fit misses the energies by 0.58 meV per spin, where those energies span 72 meV per spin. With only 7 of the couplings it misses by 0.73, so the others may be standing in for something else, and the results are rough. The spins are Cu 1.5 and Fe 5.0 μB, by the orders' net moments.", "The chief couplings in meV, each with the first atom's number of such neighbours and how their spins lie: Cu–Cu +62.1 (1 at 3.06 Å, parallel); Cu–Fe −11.4 (2 at 3.55 Å, opposed), +0.7 (1 at 5.66 Å, opposed).", "All of one atom's couplings add up to: Cu +84.1, Fe +44.2 meV. In such a sum each counts as positive where it favours this order. In the model, parallel spins lie 29 meV per spin above this order, with the structure held.", "In the model this order is stable against every small turn, so no spiral, canting or other order lies lower.", "In a classical Monte Carlo (UppASD) it orders at 70 K, against 290 K in mean field. In one direction its order has next to no stiffness, since its layers or chains are hardly coupled or since couplings cancel, and a lone layer or chain of such spins never quite orders. So the Monte Carlo's figure is only an estimate: the temperature at which the order spreads across the finite sample that was simulated, or across one of its layers. Whether and where the real crystal orders would depend on its anisotropy and on quantum fluctuations, which are left out. The Curie–Weiss temperature is −50 K.", "Magnons, by UppASD's linear spin-wave theory without anisotropy: their band is 193 meV wide, and a softer mode lies below the long waves, so no speed is given for them.", "With the same couplings, quantum spins that all had one S would have mean-field and Curie–Weiss temperatures (S + 1)/S times as large as these classical ones. But the model's moments differ in size, and if the real spins do too, no such factor holds.", "The remaining notes are on the crystal's structure and ground state.", "The magnetic order is undecided, since the lowest states are too close to rank with confidence."]}, "run_times": {"this_property": ["r²SCAN+U single point, 28 runs (spin-polarised): from 17 s (17 atoms, 96 k-points) to 49 s (34 atoms, 48 k-points) on 16 vCPUs (AMD EPYC), summing to 15 min.", "UppASD, classical Heisenberg Monte Carlo temperature scan with the model's ground state and spin waves (6 spins and 14 couplings per cell, supercells of some thousands of spins): 39 s on 16 vCPUs (AMD EPYC).", "Together these used 4.2 vCPU-hours."]}}